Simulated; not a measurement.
{"formula": "WO3", "space_group": "Pbcn", "property": "point defect", "of": {"defect": "C on O's site", "site": ["O", "8d", 0.2181, 0.4948, 0.0122]}, "method": {"name": "r²SCAN supercell at one k-point, searched from several starting structures in PBEsol, corrected for its size, and set against HSE06's band edges", "program": "VASP 6.6.1, with our DFT code for the band edges and the permittivity, and pydefect 0.10.1 for the correction", "known_error": "Twenty-four acceptors' levels were 0.26 eV from measured ones on average, and mostly too deep; formation energies were 0.5 eV off for Schottky and Frenkel pairs, nearly all in halides, and a like calculation of neutral oxygen vacancies was 0.8 eV off."}, "notes": ["The band edges are HSE06's, by our DFT code, 2.9 eV apart. Aligned by the mean electrostatic potential, HSE06's valence-band top lies 0.68 eV below r²SCAN's, and its conduction-band bottom 0.30 eV above r²SCAN's, whose gap is 1.90 eV with the supercell's settings. These values leave out spin–orbit coupling, which narrows the ground state's gap by 0.07 eV. Unless it is said below, a deep level stays put while those edges move, so its depth changes by that edge's shift.", "The remaining notes are on the crystal's structure and ground state.", "A measured crystal that otherwise matches it is reported with a distortion to a lower symmetry, which the calculated one lacks.", "The gap in r²SCAN is typically 20 to 30% too narrow, by our tests."], "caution": "Some of these results are doubtful; see the notes after them.", "structure": {"cell": {"a": 7.338, "b": 7.769, "c": 7.58}, "sites": [["W", "8d", 0.2482, 0.2181, 0.0279], ["O", "8d", 0.0004, 0.2206, 0.9655], ["O", "8d", 0.2144, 0.2424, 0.2594], ["O", "8d", 0.2181, 0.4948, 0.0122]], "relaxed_in": "r²SCAN", "starting_structure": "a calculated one from the Materials Project"}, "values": {"stable_charges": null, "transition_levels": null, "formation_energy_with_fermi_level_at_valence_band_top_eV": null, "formation_energy_with_fermi_level_in_mid_gap_eV": null}, "ground_state": {"method": "r²SCAN", "program": "our DFT code", "energy_above_hull_meV_per_atom": 0, "magnetic_order": "none"}, "notes_on_the_results": {"notes": ["Charges from +4 to −2 were calculated, in a supercell of 64 atoms whose images lie 10.5 Å apart. There, at one mean-value k-point, away from Γ, VASP relaxed 25 defect structures with PBEsol, and then, with r²SCAN, the best at each charge that the defect held. A relaxation stops, often at its first step in the second functional, once it is predicted to gain under 4 meV more in the first or 8 meV in the second, and that gain is counted. One that runs out of steps may have up to 50 meV left. The size correction (after Kumagai and Oba) uses a static permittivity of 11 to over 200 by axis. Of three sites it is on the one that is lowest at a charge of −2, by 0.03 and 0.23 eV in PBEsol. Its other charges were started only there, and on another site its levels may differ.", "The defect's levels aren't settled, since at a charge of +3 the whole cell rearranged. Started from the same rearrangement, the perfect supercell gains nothing that matters in PBEsol, so the rearrangement is the defect's own, and reaches too far for this cell.", "The study goes on without counting those runs of the defect, so none of the numbers below is settled. As the Fermi level rises through the gap, the defect's charge goes from +4 to +3, then +2, then +1, then 0. (+4/+3) isn't settled: at a charge of +3, a state that holds its electron may be missing. (+3/+2) isn't settled: at a charge of +3, a state that holds its electron may be missing. (+2/+1) isn't settled: at a charge of +2, a further electron may well be held like the one before it, but this method can't show by how much. (+1/0) isn't settled: at a charge of +1, a further electron may well be held like the one before it, but this method can't show by how much. It isn't known whether the defect can turn negative.", "At a charge of +4, it has 2 O at 1.28 Å, where O had 1 W at 1.76 Å (of which 1 W is now 2.18 Å away), and lies 1.5 Å off the site, and one O atom has moved 0.9 Å towards the defect's site.", "Formation energy, not settled: −1.86 eV with the Fermi level in mid-gap (−7.61 eV at the valence-band top and 3.77 eV or less at the conduction-band bottom), under the conditions of growth that favour the defect most, with chemical potentials, counted from the elements at 0 K, of 0.00 eV for C and −2.29 eV for O, in equilibrium with elemental C and solid W₉O₂₆ (structure by analogy). Where the energy is below zero, the defect would form until it had moved the Fermi level.", "At a charge of +4 and +3 at least one starting structure didn't settle, or rearranged the whole cell, and is left out.", "These further numbers aren't settled. Another state at a charge of +3 isn't counted, since the whole cell rearranged. If it is counted, then by r²SCAN's own states, at +4, +3, +2, +1, 0, −1 and −2, (+4/+3) lies 0.20 eV below the conduction-band bottom, the metastable (+1/0) lies 0.03 eV below the conduction-band bottom, (+2/+1) lies 0.38 eV inside the conduction band and (+3/+2) lies 1.05 eV inside the conduction band. A carrier in a wide orbital is counted from its band edge there, and moves with it from r²SCAN to HSE06. The energy of so spread an electron depends on the cell. At its one k-point, the perfect crystal's lowest empty level lies 0.40 eV above the conduction-band bottom.", "No charge more positive than +4 was calculated, though it may reach one, so a level may be missing, and the formation energy too high. Only the nearest neighbours are listed, so longer bonds may be left out."]}, "run_times": {"this_property": ["Our DFT code, HSE06 single point (32 atoms, 3×3×3 k-mesh): 70 s on 16 vCPUs (AMD EPYC).", "Our DFT code, r²SCAN single point with band energies (32 atoms, 54 k-points, bands at 4 k-points): 9 s on 16 vCPUs (AMD EPYC).", "Our DFT code, r²SCAN DFPT Γ-point phonons, permittivity and Born charges with their ground state (32 atoms, 36 k-points, further k-points of its own for the field's response): 3.5 min on 16 vCPUs (AMD EPYC).", "Our DFT code, r²SCAN DFPT Γ-point phonons with their ground state (32 atoms, 128 k-points): 3.9 min on 16 vCPUs (AMD EPYC).", "pydefect, finite-size charge corrections, 32 runs: 2 to 4 s each on 4 vCPUs, summing to 87 s.", "Its runs, timed or not, include those on the perfect crystal, and any on an element, but not those behind its hull of competing phases."]}}